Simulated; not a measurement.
{"formula": "NaClO4", "space_group": "Cmcm", "property": "lattice thermal conductivity", "of": {"temperature_K": 600}, "method": {"name": "the phonons' Boltzmann equation with three-phonon, four-phonon and isotope scattering, and wave-like tunnelling between branches, on forces from r²SCAN", "program": "The DFT code, phono3py 4.13 and FourPhonon 1.3, with our own scripts for the force constants", "known_error": "In our tests near 300 K, some in PBEsol, crystals that were too anharmonic for this method or had imaginary modes came out at 0.3 to 4 times the measured value."}, "notes": ["An element's sites are numbered in the order in which the structure lists them.", "Wavevectors q are in the reciprocal axes of the conventional cell.", "The remaining notes are on the crystal's structure and ground state.", "The gap in r²SCAN is typically 20 to 30% too narrow, by our tests."], "caution": "Some of these results are doubtful; see the notes after them.", "structure": {"cell": {"a": 7.051, "b": 6.375, "c": 7.044}, "sites": [["Na", "4c", 0, 0.1571, 0.25], ["Cl", "4c", 0, 0.6605, 0.25], ["O", "8f", 0, 0.2057, 0.5842], ["O", "8g", 0.1664, 0.5274, 0.25]], "relaxed_in": "r²SCAN", "starting_structure": "a measured one from the Crystallography Open Database"}, "values": {"conductivity_W_per_m_K": null}, "ground_state": {"method": "r²SCAN", "program": "dft", "energy_above_hull_meV_per_atom": 66, "magnetic_order": "none"}, "notes_on_the_results": {"notes": ["The conductivity isn't settled, since the calculation gives its phonons a mean width of 52.1% of their frequencies, counting none as over 100%, which is too wide for the method, whose limit is 8%. That width may be the method's error, since the crystal has stiff bonds, with phonons up to 1204 cm⁻¹, and where such bonds swing, as in a molecular ion, this method can overstate four-phonon scattering. Without four-phonon scattering, whose calculated rates are unsure once they are so high, the mean width would be 6.5%. The fitted force constants give no imaginary phonon.", "The solution itself came to 1.54 W/(m K), as a mean over directions. That and the figures below may be far off, and count as no values. In our tests, crystals that were too anharmonic mostly came out at 0.4 to 0.9 times their measured conductivities, but CuI at 4 times. The force constants were fitted to the forces in 118 randomly displaced supercells, with Born charges found by perturbation theory with r²SCAN.", "By direction, the solution came to 1.57 W/(m K) along a, 1.54 along b and 1.51 along c.", "The heat capacity is 2.72 MJ/(m³ K). In displacements as large as classical thermal motion's, the cubic forces are 20% of the harmonic ones. The strongest bonds set that figure, which says little of a loosely held atom. Over all the modes, most of which carry little heat, the phonons' widths are on average 52.1% of their frequencies, and would be 6.5% without four-phonon scattering. Four-phonon collisions make 49% of the scattering of those that carry the heat.", "Half of the heat is carried by phonons below 43 cm⁻¹, and nine tenths below 124, in a spectrum that reaches 1204 and whose widest gap runs from 658 to 965. Half is carried by free paths of over 2.1 nm, in modes that hold 0.59% of the heat capacity. Half is carried by phonons that are faster than 2.4 km/s, and half by those that live longer than 0.76 ps. These medians follow whichever modes still carry the heat, so more scattering can raise them.", "By frequency, in steps of 20 cm⁻¹ from zero, the shares of the heat are 12, 35, 29, 9, 3, 2, 1, 1, 2 and 2%, with 5% above 200. By branch, counted from the lowest at each wavevector, the first 6 carry 25, 28, 22, 11, 1 and 0%, and the other 30 together 13%.", "These are the 8 modes with the largest shares of the heat on this mesh of 686 wavevectors, each with its number of equivalent wavevectors, its frequency, speed and lifetime, and their joint share: branch 3 at q = (1/7, 0, 0), ×2, 31 cm⁻¹, 4.5 km/s, 1.9 ps, 2.9%; branch 2 at q = (0, 0, 1/7), ×2, 15 cm⁻¹, 2.2 km/s, 7.3 ps, 2.8%; branch 2 at q = (1/7, 0, 0), ×2, 18 cm⁻¹, 2.6 km/s, 5.4 ps, 2.8%; branch 4 at q = (0, 1/7, 1/7), ×4, 43 cm⁻¹, 4.1 km/s, 1.1 ps, 2.6%; branch 2 at q = (0, 1/7, 0), ×2, 19 cm⁻¹, 2.5 km/s, 4.5 ps, 2.5%; branch 3 at q = (1/7, 1/7, 0), ×4, 44 cm⁻¹, 4.2 km/s, 0.99 ps, 2.4%; branch 3 at q = (1/7, 0, 1/7), ×4, 34 cm⁻¹, 3.5 km/s, 1.4 ps, 2.3%; branch 1 at q = (1/7, 1/7, 0), ×4, 20 cm⁻¹, 2.2 km/s, 3.0 ps, 2.0%. The modes nearest Γ also stand for the longer waves that the mesh misses, so their shares, and those of the lowest frequencies, depend on the mesh. The four-phonon rates are sampled at random, so the lifetime and share of a mode that is scattered mostly that way can be far off.", "It would be 34% higher without four-phonon scattering, the same with one isotope of each element, and the same by relaxation times. Tunnelling between modes gives 89% of it, or 1.4 W/(m K), which is left out of the shares of the heat above. In grains of 100 nm, whose walls scatter every phonon, it is 1.53 W/(m K), or 99% as much. That includes 1.4 W/(m K) of tunnelling, which was calculated again with the walls' scattering added to the modes' widths. Of the heat in those grains, tunnelling aside, half is carried below 43 cm⁻¹ and nine tenths below 136, and the lowest three branches carry 74%. With tunnelling, the conductivity within such a grain is 1.56 W/(m K) along a, 1.53 along b and 1.50 along c. Tunnelling isn't calculated again for the mean values without four-phonon scattering and with one isotope of each element, but is held at 1.4 W/(m K).", "By the fitted force constants, the lowest optical mode at Γ is 34 cm⁻¹, moving the atoms mostly along a, with 55% of its kinetic energy on O (35% on O1 and 20% on O2), 29% on Cl and 15% on Na; and the lowest mode of the waves that double the cell, at q = (0, 0, 1/2), is 25 cm⁻¹, moving the atoms mostly along a, with 53% of its kinetic energy on O (30% on O1 and 24% on O2), 29% on Cl and 18% on Na. Under 40 cm⁻¹ the fit can be off by tens of cm⁻¹, and can hide a weak instability. A mode can be low because its atoms are heavy, so these shares needn't show which atom is held most loosely.", "At 600 K its phonons are strongly damped. Heat then also shifts their frequencies, which is left out, and can change the value by a third or more. The widths and the four-phonon share may be too high, and the conductivity too low, since the crystal has stiff bonds, with phonons up to 1204 cm⁻¹, and where such bonds swing, as in a molecular ion, this method can overstate four-phonon scattering.", "A separate calculation of its harmonic spectrum, by frozen waves, found no imaginary mode at its own wavevectors."]}, "run_times": {"this_property": ["Drawing of randomly displaced supercells: 2 s on 4 vCPUs (AMD EPYC).", "r²SCAN single point, 76 runs: from 8 s (36 atoms, 6 k-points) to 22 s (48 atoms, 2×2×2 k-mesh) on 4 vCPUs (AMD EPYC), summing to 18 min.", "r²SCAN single point, 46 runs (60 atoms): from 6 s (6 k-points) to 12 s (2×2×2 k-mesh) on 16 vCPUs, summing to 6.3 min.", "r²SCAN DFPT permittivity and Born charges with their ground state (12 atoms, 72 k-points, further k-points of its own for the field's response): 9 s on 16 vCPUs (AMD EPYC).", "phono3py and FourPhonon, phonon Boltzmann transport with three-phonon scattering and randomly sampled four-phonon processes, after a fit of force constants to given forces (12 atoms, 686 three-phonon q-points): 3.3 min on 16 vCPUs (AMD EPYC).", "Together these used 3.8 vCPU-hours."]}}